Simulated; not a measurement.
{"formula": "PdF4", "space_group": "Fdd2", "property": "point defect", "of": {"defect": "Sm on Pd's site"}, "method": {"name": "r²SCAN supercell at one k-point, searched from several starting structures in PBEsol, corrected for its size, and set against HSE06's band edges, with the 4f electrons of Sm held in the core, as many as Sm³⁺ has", "program": "VASP 6.6.1, with our DFT code for the band edges and the permittivity, and pydefect 0.10.1 for the correction", "known_error": "This sort of defect wasn't checked systematically, but donors' levels deeper than 0.1 eV were 0.4 eV from measured ones on average, and anion vacancies' 0.6 eV; any level at which the 4f shell of Sm gains or loses an electron is missing, and so is any charge that needs one; formation energies were 0.5 eV off for Schottky and Frenkel pairs, nearly all in halides, and a like calculation of neutral oxygen vacancies was 0.8 eV off."}, "notes": ["Charges from +1 to −1 were calculated, in a supercell of 80 atoms whose images lie 10.8 Å apart. There, at one mean-value k-point, away from Γ, VASP relaxed eight defect structures with PBEsol, and then, with r²SCAN, the best at each charge that the defect held. A relaxation stops, often at its first step in the second functional, once it is predicted to gain under 4 meV more in the first or 8 meV in the second, and that gain is counted. One that runs out of steps may have up to 50 meV left. The size correction (after Kumagai and Oba) uses a static permittivity of 3.6 to 5.6 by axis.", "Only the nearest neighbours are listed, so longer bonds may be left out.", "The remaining notes are on the crystal's structure and ground state.", "In our tests on compounds of Rh, Ir, Pd, Pt or Au with oxygen or a halogen, the gap in r²SCAN was typically 30 to 50% narrower than HSE06's, which may itself be too wide."], "caution": "Some of these results are doubtful; see the notes after them.", "values": {"stable_charges": null, "transition_levels": null, "formation_energy_with_fermi_level_at_valence_band_top_eV": null, "formation_energy_with_fermi_level_in_mid_gap_eV": null}, "structure": {"cell": {"a": 9.16, "b": 9.426, "c": 5.794}, "sites": [["Pd", "8a", 0, 0, 0], ["F", "16b", 0.1132, 0.0895, 0.7807], ["F", "16b", 0.1144, 0.0915, 0.2589]], "relaxed_in": "r²SCAN", "starting_structure": "a measured one from the Crystallography Open Database"}, "ground_state": {"method": "r²SCAN", "program": "our DFT code", "energy_above_hull_meV_per_atom": 0, "magnetic_order": "none"}, "notes_on_the_results": {"notes": ["The band edges are HSE06's, by our DFT code, 3.0 eV apart. Aligned by the mean electrostatic potential, HSE06's valence-band top lies 1.24 eV below r²SCAN's, and its conduction-band bottom 0.51 eV above r²SCAN's, whose gap is 1.23 eV with the supercell's settings. Unless it is said below, a deep level stays put while those edges move, so its depth changes by that edge's shift.", "The defect's levels aren't settled, since at a charge of +1 a run didn't finish or didn't settle.", "The study goes on without counting those runs of the defect, so none of the numbers below is settled. That leaves no calculated state at a charge of +1, though one there may be stable. It may lie far lower, so any formation energy below may be far too high, and any charge beyond those that were calculated is a guess. As the Fermi level rises through the gap, the defect's charge goes from 0 to −1. (0/−1) lies 1.67 eV above the valence-band top and 1.31 eV below the conduction-band bottom. A missing state could only deepen the acceptor level.", "At a charge of −1, it has 6 F at 2.09 to 2.49 Å, where Pd had 6 F at 1.84 to 2.02 Å, and lies 0.6 Å off the site. At a charge of 0, with one unpaired electron and 38% of the atoms' spin on two F, it has 6 F at 2.13 to 2.45 Å, where Pd had 6 F at 1.84 to 2.02 Å, and lies 0.5 Å off the site.", "Formation energy, not settled: 3.06 eV with the Fermi level in mid-gap (3.06 eV at the valence-band top and 1.75 eV at the conduction-band bottom), with chemical potentials, counted from the elements at 0 K, of −15.66 eV for Sm and −3.29 eV for Pd, in equilibrium with solid PdF₃ from our own calculations and solid SmPdF₇ (structure by analogy). By these energies the crystal can't form from F₂ at 1000 K and 1 bar (−1.09 eV for F), so the growth that needs the least of that gas is taken, whether or not it is the best. The competing phases have Sm only as trivalent, so a real phase with another valence could raise the defect's least cost.", "At a charge of −1 the defect can capture a hole from the valence-band top, which frees 1.67 eV. Its luminescence isn't settled, since its levels aren't, so these numbers are only for information. The atoms then move, by 1.8 amu^½ Å in mass-weighted distance, and give 0.13 eV to phonons, so the emission peaks at 1.54 eV. Of that relaxation, 0.06 eV is the correction for the cell's size, mostly for the ions' polarisation beyond it. The motion and its forces are only those within the cell. They relax too little within the cell for the phonons' energy to be told from noise, but by a classical estimate the band is 0.19 eV wide at half its height at 300 K. As it came, that energy is 28 meV, for a Huang–Rhys factor of 4.5, which is only for information. The two states' parabolas cross 4.7 eV up, which is the classical barrier to capture without light. Any error in HSE06's gap passes into these energies.", "At a charge of +1 at least one starting structure didn't settle, or rearranged the whole cell, and is left out. The 4f electrons of Sm are held in the core, so any band edge, level or trapping that they would bring is left out."]}, "run_times": {"this_property": ["Our DFT code, r²SCAN single point (10 atoms, 72 k-points): 7 s on 4 vCPUs (AMD EPYC).", "Our DFT code, HSE06 single point with band energies (10 atoms, 5×5×5 k-mesh, bands at 3 k-points): 62 s on 16 vCPUs (AMD EPYC).", "Our DFT code, r²SCAN single point with band energies (10 atoms, 189 k-points, bands at 4 k-points): 12 s on 4 vCPUs (AMD EPYC).", "Our DFT code, r²SCAN DFPT Γ-point phonons, permittivity and Born charges with their ground state (10 atoms, 6×6×6 k-mesh, further k-points of its own for the field's response): 29 s on 16 vCPUs (AMD EPYC).", "pydefect, finite-size charge corrections, 16 runs: 2 to 4 s each on 4 vCPUs, summing to 41 s.", "Its runs, timed or not, include those on the perfect crystal, and any on an element, but not those behind its hull of competing phases."]}}